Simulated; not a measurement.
{"formula": "Pt2ZrGa", "space_group": "Cmcm", "property": "electric field gradients and quadrupole couplings", "method": {"name": "r²SCAN", "program": "dft", "known_error": "These runs use's own PAW data, which differ from the ground state's."}, "notes": ["The gradients are for atoms at rest. Vzz is the tensor's principal value of largest size. A coupling is the size of eQVzz/h, for the isotope's tabulated quadrupole moment Q (Stone, IAEA, INDC(NDS)-0833, 2021).", "Spin–orbit coupling is left out, which can move the gradients at and beside Pt. In our tests it moved some heavy elements' by next to nothing, and Bi's in Bi₂Se₃ by over half.", "We haven't compared a gradient at Pt with measurement, so the known error doesn't cover it."], "caution": "Some of these results are doubtful; see the notes after them.", "values": {"sites": {"Pt": {"Vzz_1e21_V_per_m2": 18.7, "asymmetry": 0.75, "Vzz_axis": "along a"}, "Zr": {"Vzz_1e21_V_per_m2": 3.65, "asymmetry": 0.49, "isotope": "91Zr", "quadrupole_coupling_size_MHz": 15.5, "highest_NQR_line_MHz": 4.47}, "Ga": {"Vzz_1e21_V_per_m2": -3.01, "asymmetry": 0.87, "isotope": "69Ga", "quadrupole_coupling_size_MHz": 12.5, "highest_NQR_line_MHz": 6.98}}}, "structure": {"cell": {"a": 3.653, "b": 10.254, "c": 7.146}, "sites": [["Pt", "8f", 0, 0.1296, 0.0492], ["Zr", "4c", 0, 0.4543, 0.25], ["Ga", "4c", 0, 0.7358, 0.25]], "relaxed_in": "r²SCAN", "starting_structure": "a calculated one from the Alexandria database"}, "ground_state": {"method": "r²SCAN", "program": "dft", "energy_above_hull_meV_per_atom": 34, "magnetic_order": "none"}, "notes_on_the_results": {"notes": ["By Löwdin's projections in the DFT code, Pt's d orbitals hold 8.95 electrons, and dxy + dx²−y² − (dxz + dyz)/2 − dz² is −0.05, with z along the axis of Vzz. These counts move charge from anions to cations, so they compare only between sites with like neighbours, and to about 0.03 electron. A positive imbalance makes Vzz more positive, but uneven p orbitals, which aren't counted, often outweigh it.", "The gradient at Pt is what is left of large parts that cancel.", "At Zr and Ga, a coarser mesh of k-points may change the gradient by up to a quarter, or by 0.04 × 10²¹ V/m² where it is small.", "Where the asymmetry is near 1, Vzz's sign and axis say little.", "The remaining notes are on the crystal's structure and ground state.", "The crystal lies 34 meV per atom above another structure of this formula, one from our own calculations in space group P6_3/mmc."]}, "run_times": {"this_property": ["r²SCAN single point with electric field gradients (8 atoms, 3,072 k-points): 89 s on 4 vCPUs (Intel Xeon).", "r²SCAN single point with electric field gradients on a coarser k-mesh as a check (8 atoms, 1,500 k-points): 48 s on 4 vCPUs (Intel Xeon).", "r²SCAN single point (8 atoms, 750 k-points): 34 s on 4 vCPUs (AMD EPYC).", "Together these used 11 vCPU-minutes."]}}